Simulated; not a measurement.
{"formula": "ScPd14Ga", "space_group": "P4/mmm", "property": "orbital make-up of the electronic states", "method": {"name": "r²SCAN, with Löwdin's projections of the states", "program": "our DFT code", "known_error": "In our tests on 61 crystals, our DFT code and VASP agreed within 0.05 eV on a centre and 1 point on a share nine times in ten, but another choice of orbitals often changes a share by 10 to 60% of itself, and typically moves a centre by 0.1 eV, or by 0.3 for an early metal's d and 0.7 for a metal's p."}, "notes": ["Our DFT code projects the states on free atoms' orbitals, made orthogonal by Löwdin's method, and our own script averages over energy, so counts and shares are approximate.", "A shell's centre is the mean energy of the middle 80% of its filled states, over all its element's atoms, and its marks are the means around their 10% and 90% points. Its count includes its share of the bonds, so a formally empty shell has one too.", "Energies are from the Fermi level, and states are counted down to −12 eV, or −17 for Sc 3d, Ga 4s and Ga 4p. A shell may have gaps between its marks, so its centre is a mean and needn't be a level. Weight in a distant band can pull a mark far out, and the centre too.", "Densities of states are of both spins, and are converged to about 5%, except beside narrow peaks and in dips. Those at the Fermi level are averaged over about 0.1 eV, so beside a steep edge they take in its tail.", "The rest of the states lies in shells that aren't named, such as most elements' outer s, or in no orbital, as between the atoms. Most metals' empty p shells aren't projected on, so their neighbours' counts and shares take in part of that weight.", "The d shell of Sc is wide enough to take in part of the neighbours' states, so its weight in the filled states and at the Fermi level can be too high."], "values": {"filled_shells": {"Sc 3d": {"electrons_per_atom": 1.6, "centre_eV": -2.84, "lower_mark_eV": -4.7, "upper_mark_eV": -0.8}, "Pd 4d": {"electrons_per_atom": 9.3, "centre_eV": -2.59, "lower_mark_eV": -4.6, "upper_mark_eV": -0.6}, "Ga 4s": {"electrons_per_atom": 1.2, "centre_eV": -7.0, "lower_mark_eV": -8.2, "upper_mark_eV": -1.7}, "Ga 4p": {"electrons_per_atom": 2.0, "centre_eV": -3.88, "lower_mark_eV": -5.4, "upper_mark_eV": -1.3}}, "states_at_the_fermi_level_per_eV_per_atom": 0.95, "mean_states_per_eV_per_atom_in_ranges_from_the_fermi_level": {"−1.5 to 0 eV": 1.59, "−0.3 to 0 eV": 1.36, "0 to 0.3 eV": 0.69, "0 to 1.5 eV": 0.38}, "shares_at_the_fermi_level_percent": {"Pd 4d": 89, "Ga 4p": 1, "Sc 3d": 1, "Ga 4s": 1, "the rest": 8}, "states_at_the_fermi_level_per_eV_per_atom_of_its_element": {"Sc 3d": 0.14, "Pd 4d": 0.97, "Ga 4s": 0.09, "Ga 4p": 0.22}}, "structure": {"cell": {"a": 5.556, "c": 7.796}, "sites": [["Sc", "1a", 0, 0, 0], ["Pd", "1b", 0, 0, 0.5], ["Pd", "1d", 0.5, 0.5, 0.5], ["Pd", "2e", 0, 0.5, 0.5], ["Pd", "2f", 0, 0.5, 0], ["Pd", "8r", 0.2517, 0.2517, 0.2463], ["Ga", "1c", 0.5, 0.5, 0]], "relaxed_in": "r²SCAN", "starting_structure": "a calculated one from the Alexandria database"}, "ground_state": {"method": "r²SCAN", "program": "our DFT code", "energy_above_hull_meV_per_atom": 28, "magnetic_order": "none"}, "notes_on_the_results": {"notes": ["Within 1.5 eV of the Fermi level the density of states, per eV and atom and averaged over about 0.1 eV, is highest (2.13) at the lower end of that range. Within 1.5 eV of the Fermi level it is lowest (0.25) at the upper end of that range."]}, "run_times": {"this_property": ["Our DFT code, r²SCAN single point with density of states (16 atoms, 245 k-points, 1,296-point k-mesh for the density of states): 79 s on 16 vCPUs (Intel Xeon)."]}}